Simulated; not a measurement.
{"formula": "Ba2RhPdIn6", "space_group": "Immm", "property": "surface energy and work function", "of": {"face": "(0 1 0)", "termination": "2 In, with Ba2RhPdIn2 at 1.58 Å beneath it as cut"}, "method": {"name": "r²SCAN on a slab", "program": "dft", "known_error": "In our r²SCAN tests, work functions were 0.2 eV too low on average and up to 0.7 (37 faces of 16 crystals), and five elements' mean surface energies within 21% of measurement; compounds' are untested."}, "notes": ["The surface stress is rough: in our test on one face of a metal, it went from 0.8 to 1.9 N/m with the mesh and the thickness.", "The cut breaks 15.8 Ba–In (3.68 to 3.72 Å) and 5.3 Pd–In (2.65 Å) bonds per nm², for the two new faces together.", "The slab is bare and stoichiometric. A learned potential (PET-OMat) chose its cut and starting positions, from which r²SCAN relaxed it, with its middle held. A reconstruction may have been missed, and no other thickness was tried."], "caution": "Some of these results are doubtful; see the notes after them.", "values": {"surface_energy_J_per_m2": 0.73, "work_function_eV": 3.64, "tensile_surface_stress_averaged_over_directions_N_per_m": 0.9, "outer_atoms_move_out_from_slab_middle_A": {"In": -0.1}}, "structure": {"cell": {"a": 7.368, "b": 7.393, "c": 10.331}, "sites": [["Ba", "4i", 0, 0, 0.2915], ["Rh", "2b", 0, 0.5, 0.5], ["Pd", "2d", 0.5, 0, 0.5], ["In", "4j", 0.5, 0, 0.249], ["In", "8n", 0.2156, 0.2134, 0]], "relaxed_in": "r²SCAN", "starting_structure": "a calculated one from the Alexandria database", "slab": {"atoms": 30, "thickness_A": 11.1, "surface_cell": {"a": 7.37, "b": 10.33, "gamma": 90.0}}}, "ground_state": {"method": "r²SCAN", "program": "dft", "energy_above_hull_meV_per_atom": 111, "magnetic_order": "none"}, "notes_on_the_results": {"notes": ["Relaxed in the learned potential, the crystal itself gains a little by distorting, which may have lowered this surface energy by up to 0.05 J/m²."]}, "run_times": {"this_property": ["The learned potential PET-OMat, first guess at the structure, which DFT may not use (10 atoms): 7 s on 4 vCPUs (AMD EPYC).", "The learned potential PET-OMat, screening and relaxations of candidate slabs, 4 runs (at most 112 atoms): from 1.8 min (1 face) to 7.7 min (12 faces) on 16 vCPUs (AMD EPYC), summing to 14 min.", "r²SCAN relaxation in a fixed cell, 5 runs (cell with vacuum): from 4.4 min (30 atoms, 20 k-points, 4 steps) to 40 min (60 atoms, 15 k-points, 8 steps) on 16 vCPUs (AMD EPYC), summing to 89 min.", "r²SCAN single point, 8 runs: from 43 s (10 atoms, 704 k-points) to 2.7 min (30 atoms, 64 k-points, cell with vacuum) on 16 vCPUs, summing to 15 min.", "r²SCAN single point, 2 runs (60 atoms, 40 k-points, cell with vacuum): 3.9 to 4.9 min each on 32 vCPUs (AMD EPYC).", "Together these used 36 vCPU-hours.", "These runs were for 5 cuts of its faces together."]}}